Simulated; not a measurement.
{"formula": "TiMn2GaC2", "space_group": "P6_3/mmc", "property": "Bader charges", "method": {"name": "r²SCAN, with Bader's analysis of the density", "program": "our DFT code", "known_error": "In our tests on over 100 crystals, our DFT code's and VASP's mean charges of an element differed by 0.01 e in the median, and by about 0.3 e at most, in perchlorates, where our DFT code's match a calculation with all the electrons."}, "notes": ["A Bader charge is not an oxidation state: in a salt it's usually smaller, and in an alloy it also counts how the atoms share the space.", "Our own script averages the atoms' charges, and gives any maximum of the density on a bond between two like atoms of a non-metal or metalloid to those atoms.", "Electrons between the atoms, as in an electride, count as an atom's unless the density has a maximum there.", "The remaining notes are on the crystal's structure and ground state.", "r²SCAN can give a metal moments that are too large, or that the real one lacks, and can choose the wrong order."], "structure": {"cell": {"a": 2.962, "c": 17.343}, "sites": [["Ti", "2a", 0, 0, 0], ["Mn", "4f", "1/3", "2/3", 0.1317], ["Ga", "2b", 0, 0, 0.25], ["C", "4f", "1/3", "2/3", 0.5761]], "relaxed_in": "r²SCAN", "starting_structure": "a calculated one, made by putting other elements into a structure from the Materials Project or the Crystallography Open Database and relaxing it with the learned potential PET-OMat"}, "values": {"mean_charges_e": {"Ti": 1.7, "Mn": 0.87, "Ga": -0.3, "C": -1.57}, "mean_basin_volumes_Å3": {"Ti": 7.7, "Mn": 9.9, "Ga": 17.0, "C": 10.6}}, "ground_state": {"method": "r²SCAN", "program": "our DFT code", "energy_above_hull_meV_per_atom": 0, "magnetic_order": "antiferromagnetic"}, "run_times": {"this_property": ["Our DFT code, r²SCAN single point with Bader charges (12 atoms, 867 k-points, spin-polarised): 28 s on 16 vCPUs (AMD EPYC)."]}}